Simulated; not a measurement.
{"material": "amorphous As₄₆Si₂₁Se₃₃", "nominal_atomic_percent": {"As": 46.0, "Se": 33.0, "Si": 21.0}, "how_its_cells_were_made": "A learned potential (a NEP) cooled 6 melts of about 100 atoms (starting temperature 1200 K) at 0.7 K/ps, under 0.3 GPa, and another, PET-MAD, annealed them. VASP, in r²SCAN+rVV10 without spin, then relaxed each glass's atoms and volume at 0 K. The melts were cooled under a load, which was chosen to bring six trial glasses near their measured densities. So fast a quench leaves more disorder than a real glass has, and the composition may really crystallise or unmix.", "cell": "Number 1 of 6. One cell's values scatter about the glass's.", "atoms_in_the_cell": {"As": 46, "Se": 33, "Si": 21}, "structure": {"method": "A learned potential's quench, last relaxed in r²SCAN+rVV10 by our DFT code.", "cubic_cell_side_angstrom": 13.956, "positions_angstrom": {"As": [[6.69, 7.7, 8.21], [5.76, 4.62, 8.39], [10.19, 7.11, 9.51], [5.48, 10.56, 12.72], [0.65, 0.32, 4.3], [6.62, 0.15, 6.14], [8.33, 4.96, 2.69], [13.22, 11.39, 1.74], [6.4, 13.71, 2.18], [0.18, 7.21, 0.31], [6.97, 11.94, 9.31], [6.35, 7.71, 2.49], [5.26, 13.06, 4.36], [4.91, 9.5, 3.27], [7.7, 1.71, 4.52], [3.96, 5.4, 2.83], [13.18, 13.84, 2.31], [1.12, 11.06, 0.03], [1.19, 0.39, 0.92], [12.02, 3.06, 12.05], [2.02, 5.83, 13.35], [8.01, 6.94, 4.16], [8.61, 10.51, 10.42], [2.49, 8.34, 10.67], [9.6, 8.64, 3.11], [1.92, 8.89, 0.86], [8.57, 6.33, 0.59], [4.74, 8.48, 5.49], [7.41, 13.54, 12.99], [8.92, 5.47, 10.98], [9.44, 13.91, 3.82], [8.15, 8.7, 1.1], [8.11, 10.37, 5.43], [6.95, 8.65, 10.51], [5.21, 10.42, 10.3], [0.87, 5.1, 11.28], [1.47, 12.63, 7.51], [3.31, 7.95, 12.95], [6.24, 9.91, 6.96], [1.72, 10.67, 10.68], [12.88, 7.47, 3.98], [7.95, 11.09, 12.78], [10.21, 1.64, 13.01], [3.77, 6.02, 8.41], [0.3, 7.25, 10.3], [13.64, 10.61, 12.06]], "Se": [[9.28, 2.86, 5.98], [6.53, 1.79, 9.76], [1.32, 8.76, 7.25], [13.52, 3.26, 6.43], [10.99, 8.32, 12.5], [10.1, 2.16, 9.13], [3.54, 2.28, 4.57], [6.22, 4.71, 6.02], [2.54, 5.36, 6.41], [2.64, 2.29, 9.12], [11.69, 2.91, 3.15], [0.03, 0.27, 12.75], [12.36, 10.45, 8.73], [5.36, 2.57, 1.22], [7.67, 11.59, 1.97], [4.34, 3.91, 11.67], [11.49, 6.12, 5.42], [11.21, 12.91, 10.9], [4.31, 13.07, 1.2], [11.28, 11.85, 0.37], [3.71, 11.63, 7.25], [1.85, 10.72, 4.13], [11.46, 7.58, 2.0], [6.55, 5.51, 13.61], [1.44, 2.81, 1.32], [0.27, 5.54, 3.38], [8.89, 7.04, 7.5], [12.92, 0.15, 7.88], [3.62, 13.92, 11.59], [9.67, 12.8, 7.73], [11.77, 5.35, 8.89], [11.9, 4.82, 13.68], [12.26, 11.48, 5.2]], "Si": [[10.27, 6.16, 12.8], [13.35, 8.23, 12.27], [6.53, 11.08, 3.86], [11.74, 13.7, 12.99], [12.7, 4.36, 4.6], [0.69, 10.59, 8.51], [8.52, 12.73, 5.74], [7.48, 13.86, 10.66], [10.8, 1.58, 4.85], [6.03, 4.73, 1.79], [5.15, 12.9, 13.01], [3.45, 3.09, 2.42], [9.71, 0.69, 10.84], [2.83, 4.44, 10.0], [2.91, 9.89, 6.04], [4.38, 1.89, 10.57], [10.66, 3.99, 10.34], [12.9, 1.15, 5.78], [4.16, 4.45, 5.07], [0.55, 12.17, 5.32], [11.82, 12.16, 7.32]]}}, "density": {"method": "The volume that VASP's r²SCAN+rVV10 gave after the learned potential's quench.", "known_error": "It was about 4% under the measured density in 32 chalcogenide glasses and films.", "g_per_cm3": 4.06}, "thermal_conductivity": {"method": "Calculated by the harmonic theory of Allen and Feldman, in r²SCAN+rVV10 without spin, by our plane-wave PAW DFT code. That relaxed the cell's atoms again at its volume, to 0.003 eV/Å, and found its force constants by perturbation theory, at 300 eV and Γ. They were interpolated to 4×4×4 wavevectors. The long-ranged forces of the Born charges are left out in this cell, where the filled and empty levels at that k-point, which may be a defect's, lie within 0.5 eV, and the levels there are smeared by 0.05 eV. A mode's diffusivity sums its couplings to the others by the heat flux, and we gave that sum's delta function a Gaussian's standard deviation of 0.53 meV, which is four spacings of the lower half of the modes. The modes have Bose–Einstein statistics, and the structure is frozen at every temperature. Anharmonicity, the long free paths of sound waves, any electrons' heat and a film's interfaces are left out.", "known_error": "It usually reads low, and it failed its check on changes. For about 35 chalcogenide glasses and films at room temperature, it gave a median of about 0.75 of the measured value, and 0.6 to 1.15 for eight in ten. Most bulk selenides read about 0.7, as did Ge₂Sb₂Te₅, the best-measured film, while one laboratory's films and two Te-rich glasses mostly read high. It followed the changes among bulk Ge–Ga–Se glasses, but among like tellurides it did worse than assuming none. Other temperatures are unchecked, and many such glasses soften or crystallise below 600 K.", "at_300_k_w_per_m_k": 0.147, "along_x_y_and_z_at_300_k_w_per_m_k": [0.15, 0.151, 0.14], "by_temperature_w_per_m_k": {"100 K": 0.132, "150 K": 0.14, "200 K": 0.144, "250 K": 0.146, "300 K": 0.147, "400 K": 0.148, "500 K": 0.149, "600 K": 0.149}}, "run_times": ["r²SCAN+rVV10 relaxation, perturbation theory and Allen–Feldman sums in our DFT code (100 atoms): 717 s on 16 vCPUs (AMD EPYC)."]}